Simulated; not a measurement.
{"material": "amorphous SiO₂/largely crystalline HfO₂ with an oxide layer of 75% Tc and 25% Ba", "family": "dipole layers between amorphous silica and largely crystalline hafnia", "design": {"dopant": "Tc", "codopant": "Ba", "share": 25}, "added_cations_1e14_per_cm2": {"Ba": 1.81, "Tc": 5.44}, "method": "Learned potentials made this structure. NEP89 quenched the two films, and PET-MAD relaxed them, and then, with every mass set to 25 u, melted the middle of the stack at 5000 K, held it at 3200 K for 4.5 ps, cooled it to 1400 K in 9 ps and then to 100 K, and relaxed it. r²SCAN at 500 eV (PAW, Γ point, dipole correction) then relaxed it for up to 12 steps, towards 0.12 eV/Å. Atoms tagged 0 stayed where the potentials put them, and those tagged 2 moved as one body. The undoped stacks' and crystalline oxides' values were calculated beforehand in the DFT code, with the same PAW files. A threshold shift is the vacuum step of a blank, which is the same stack with a layer of HfO₂, less this stack's. In trials with Tc alone, no chain of bonds joined the silica to the hafnia in 8 of 11 cells. The shift of such a cell is that of two separate faces with the oxide between them, and not of a bonded gate stack.", "check_against_measurements": "This method missed its check: for six elements, differences between mean shifts were 0.32 V off, where 0.25 was allowed and predicting no change gives 0.44. That supports a large change's direction, and not its size. The other quantities are unchecked. No measured shift was compared for Ba. No measured shift was compared for Tc.", "limits": "There is no silicon channel, gate metal or fixed charge, and the layer was put at the interface by hand. The potentials have no explicit long-range electrostatics. PET-MAD's energies favour large dipoles more than r²SCAN's do, so it probably exaggerates differences between layers. The slab's free faces can set its gap. The melt's height is fixed by an assumed volume for each oxide, which the added thickness mostly repeats.", "note": "This is one small glass. Its step scatters from glass to glass by 0.6 to 1.2 V, depending on the layer, so only the mean of many is a prediction. A state's shares are as the DFT code divides it among the atoms, and another division would give other shares.", "zero_of_the_shifts": "The blank only adds HfO₂ to HfO₂, which should shift nothing, yet its vacuum step lies 0.26 ± 0.05 V from that of the stack with no layer, for an unknown cause. So the zero of these shifts is unsure by about that much, and those from the blank were mostly more negative than the measured ones.", "left_out_of_the_mean_because": "the gap was under 0.2 eV", "r2SCAN": {"vacuum_step_hafnia_less_silica_eV": -0.012, "slab_gap_eV": 0.033, "highest_filled_state_shares": {"O": 0.97, "Si": 0.01, "Hf": 0.02, "Tc": 0.01, "Ba": 0.0}, "lowest_empty_state_shares": {"O": 0.47, "Si": 0.02, "Hf": 0.0, "Tc": 0.51, "Ba": 0.0}, "threshold_shift_V": -0.954, "largest_force_left_eV_per_angstrom": 0.355, "dopants": {"Ba": {"effective_coordination_number": 4.88, "oxygen_bond_angstrom": 2.687, "share_of_its_oxygens_on_Si": 0.82, "share_of_its_oxygens_on_Hf": 0.0}, "Tc": {"effective_coordination_number": 4.02, "oxygen_bond_angstrom": 1.736, "share_of_its_oxygens_on_Si": 0.27, "share_of_its_oxygens_on_Hf": 0.27}}, "Si_O_Si_bridges": 41, "oxygens_on_one_Si": 14, "O_O_bonds": 0}, "structure_from_the_learned_potentials": {"cell_angstrom": [10.5, 10.5, 32.0], "elements": "O Si Si Si O O O Si O O O O O O O Si O O Si Si O O Si O O Si O O Si O Si O Si O Si O O O Si O O O O O Si Si O O O Si O O O O Si O O Si O O O O O Si O Si O Si Si Si O O O O Hf O O O Hf Hf O Hf O Hf Hf O O Hf O O O O Hf O O O O Hf Hf O O O Hf O O Hf O O O O Hf O Hf Hf O O Hf Hf Hf O O O O O O O O O Hf O O Hf Hf Hf Hf O O O O Hf O O O O O O O Tc O O Tc O Tc O Ba O O O O O O O O O O Tc O O O Ba O O Tc Tc O", "tags": "0001010110010101001110110111000101111000000100001001010101111010110001011212121111122222121211121222222211212221121212112122121111212212112221111111111111111111111111111111111", "positions_angstrom": [[7.743, 0.365, 5.744], [9.655, 6.299, 8.362], [7.18, 1.645, 6.619], [9.112, 5.702, 13.568], [1.966, 5.513, 5.946], [2.687, 3.946, 9.876], [10.245, 7.582, 7.577], [1.915, 8.98, 10.424], [1.364, 10.376, 11.054], [6.762, 8.245, 5.549], [7.498, 1.3, 8.197], [9.496, 0.828, 10.534], [8.402, 5.485, 7.712], [6.799, 9.079, 14.317], [0.429, 5.288, 8.284], [8.281, 9.287, 18.659], [3.124, 0.401, 6.97], [3.268, 7.054, 7.708], [9.803, 7.452, 11.032], [2.179, 3.474, 11.374], [9.077, 8.801, 11.489], [9.973, 4.476, 5.992], [5.386, 5.772, 11.226], [4.607, 8.108, 13.393], [5.882, 6.712, 7.536], [1.476, 5.517, 13.577], [0.766, 7.831, 10.49], [7.21, 10.168, 10.31], [1.796, 0.036, 7.84], [5.55, 1.588, 6.419], [4.544, 6.226, 8.294], [9.687, 6.321, 12.137], [3.195, 3.532, 8.386], [9.066, 6.684, 9.793], [7.35, 0.154, 14.206], [5.9, 0.588, 19.402], [1.426, 4.724, 12.162], [1.057, 1.199, 8.734], [6.973, 10.341, 8.746], [4.412, 6.795, 5.41], [4.245, 4.676, 7.912], [9.366, 8.758, 5.558], [4.045, 2.17, 8.495], [2.454, 4.693, 14.641], [7.913, 9.271, 6.138], [8.308, 4.665, 6.314], [7.144, 5.593, 5.511], [2.264, 9.379, 8.885], [0.451, 10.428, 13.993], [2.872, 6.86, 6.13], [5.365, 10.351, 8.388], [4.926, 6.468, 9.834], [7.734, 9.245, 7.787], [3.126, 8.379, 11.289], [6.051, 6.814, 5.925], [0.818, 2.545, 11.003], [7.751, 3.126, 6.288], [8.495, 10.279, 11.301], [9.612, 9.566, 17.765], [6.226, 1.184, 14.428], [6.46, 6.768, 12.107], [1.903, 3.441, 7.374], [2.454, 7.683, 19.509], [0.908, 4.65, 6.851], [4.035, 5.922, 12.139], [3.434, 7.396, 12.55], [0.64, 10.018, 6.869], [0.274, 8.526, 6.378], [4.538, 0.976, 7.537], [0.612, 1.108, 10.323], [1.712, 7.989, 5.74], [8.06, 0.358, 12.723], [0.048, 5.558, 14.34], [2.202, 5.833, 24.769], [10.043, 2.108, 22.438], [10.176, 2.338, 24.562], [8.327, 4.363, 13.277], [2.203, 9.334, 24.772], [4.536, 2.317, 22.492], [4.588, 5.976, 22.537], [6.085, 0.727, 22.939], [10.162, 6.058, 22.36], [3.603, 0.447, 22.673], [3.669, 9.332, 26.169], [6.333, 0.589, 25.067], [7.448, 2.34, 24.77], [4.921, 5.838, 24.585], [6.333, 7.587, 25.068], [5.842, 2.414, 20.983], [4.964, 0.586, 26.542], [2.852, 4.785, 19.492], [7.779, 4.089, 26.586], [10.225, 9.334, 22.397], [6.012, 4.081, 22.971], [0.55, 4.002, 22.851], [7.446, 9.339, 24.772], [9.129, 4.782, 16.957], [3.669, 2.332, 26.169], [8.926, 2.337, 26.15], [10.218, 7.588, 26.517], [7.778, 0.59, 26.585], [10.174, 5.836, 24.562], [3.668, 5.832, 26.167], [4.92, 9.338, 24.586], [0.83, 7.645, 22.961], [2.321, 0.442, 20.934], [2.521, 7.582, 26.586], [8.356, 2.642, 21.491], [2.521, 4.082, 26.585], [4.964, 7.584, 26.543], [1.089, 0.582, 25.05], [3.652, 7.665, 22.369], [4.809, 9.301, 22.428], [1.089, 4.082, 25.048], [6.559, 9.339, 21.279], [2.52, 0.582, 26.59], [6.973, 4.113, 21.153], [8.926, 5.836, 26.15], [1.867, 3.936, 21.062], [3.964, 9.757, 20.482], [10.219, 4.084, 26.518], [8.349, 5.517, 21.58], [10.216, 0.587, 26.518], [4.964, 4.086, 26.544], [6.144, 7.482, 22.961], [4.922, 2.339, 24.586], [0.492, 9.895, 20.608], [0.817, 6.18, 17.916], [7.215, 0.816, 21.183], [3.128, 2.277, 21.012], [2.204, 2.331, 24.772], [7.233, 7.374, 21.072], [1.088, 7.583, 25.048], [8.925, 9.337, 26.15], [0.076, 0.542, 18.85], [7.448, 5.838, 24.771], [0.76, 0.501, 16.628], [7.262, 2.89, 16.526], [7.779, 7.587, 26.584], [6.333, 4.088, 25.068], [10.174, 9.337, 24.562], [8.864, 0.367, 22.435], [0.943, 0.588, 22.891], [1.982, 0.692, 18.991], [0.746, 5.613, 20.842], [0.441, 2.612, 14.808], [6.863, 9.376, 17.873], [8.354, 3.48, 17.658], [4.159, 9.602, 17.701], [3.392, 4.315, 22.417], [5.232, 9.516, 18.96], [8.512, 0.104, 19.68], [10.334, 10.051, 15.506], [6.044, 4.349, 11.158], [5.197, 3.27, 13.719], [5.502, 7.873, 19.47], [8.585, 0.099, 15.307], [2.084, 7.012, 13.366], [3.112, 2.078, 15.427], [8.938, 7.84, 22.13], [8.282, 7.893, 19.461], [8.165, 6.898, 14.142], [3.248, 2.764, 12.258], [9.541, 2.253, 18.101], [5.806, 5.794, 20.92], [1.843, 3.186, 15.536], [7.461, 4.017, 19.069], [1.542, 3.512, 17.153], [0.576, 2.258, 20.724], [8.518, 3.759, 10.938], [5.731, 6.278, 14.925], [3.446, 6.45, 17.287], [2.362, 6.283, 18.573], [6.346, 7.398, 13.86], [0.103, 8.406, 15.605]]}, "structure_after_r2SCAN": {"cell_angstrom": [10.5, 10.5, 32.0], "elements": "O Si Si Si O O O Si O O O O O O O Si O O Si Si O O Si O O Si O O Si O Si O Si O Si O O O Si O O O O O Si Si O O O Si O O O O Si O O Si O O O O O Si O Si O Si Si Si O O O O Hf O O O Hf Hf O Hf O Hf Hf O O Hf O O O O Hf O O O O Hf Hf O O O Hf O O Hf O O O O Hf O Hf Hf O O Hf Hf Hf O O O O O O O O O Hf O O Hf Hf Hf Hf O O O O Hf O O O O O O O Tc O O Tc O Tc O Ba O O O O O O O O O O Tc O O O Ba O O Tc Tc O", "tags": "0001010110010101001110110111000101111000000100001001010101111010110001011212121111122222121211121222222211212221121212112122121111212212112221111111111111111111111111111111111", "positions_angstrom": [[7.743, 0.365, 5.744], [9.655, 6.299, 8.362], [7.18, 1.645, 6.619], [9.06, 6.088, 13.692], [1.966, 5.513, 5.946], [2.672, 3.966, 9.868], [10.245, 7.582, 7.577], [1.921, 9.015, 10.427], [1.404, 10.421, 11.058], [6.762, 8.245, 5.549], [7.498, 1.3, 8.197], [9.548, 0.823, 10.418], [8.402, 5.485, 7.712], [6.646, 9.551, 14.188], [0.429, 5.288, 8.284], [8.093, 10.327, 18.482], [3.124, 0.401, 6.97], [3.268, 7.054, 7.708], [9.802, 7.469, 11.019], [2.148, 3.584, 11.39], [9.125, 8.845, 11.479], [9.973, 4.476, 5.992], [5.472, 5.906, 11.273], [4.578, 8.301, 13.395], [5.882, 6.712, 7.536], [1.43, 5.69, 13.538], [0.803, 7.841, 10.556], [7.229, 10.158, 10.307], [1.796, 0.036, 7.84], [5.55, 1.588, 6.419], [4.544, 6.226, 8.294], [9.553, 6.363, 12.135], [3.195, 3.532, 8.386], [9.078, 6.777, 9.758], [7.413, 0.533, 14.035], [5.623, 1.584, 19.174], [1.369, 4.874, 12.124], [1.057, 1.199, 8.734], [6.973, 10.341, 8.746], [4.412, 6.795, 5.41], [4.245, 4.676, 7.912], [9.366, 8.758, 5.558], [4.045, 2.17, 8.495], [2.362, 4.823, 14.592], [7.913, 9.271, 6.138], [8.308, 4.665, 6.314], [7.144, 5.593, 5.511], [2.264, 9.379, 8.885], [0.313, 10.751, 13.986], [2.872, 6.86, 6.13], [5.365, 10.351, 8.388], [4.937, 6.45, 9.839], [7.734, 9.245, 7.787], [3.194, 8.444, 11.225], [6.051, 6.814, 5.925], [0.833, 2.575, 11.045], [7.751, 3.126, 6.288], [8.569, 10.305, 11.212], [9.453, 10.632, 17.627], [6.504, 1.794, 13.975], [6.45, 7.077, 12.085], [1.903, 3.441, 7.374], [2.307, 8.39, 18.647], [0.908, 4.65, 6.851], [4.123, 6.062, 12.204], [3.451, 7.52, 12.529], [0.64, 10.018, 6.869], [0.274, 8.526, 6.378], [4.538, 0.976, 7.537], [0.652, 1.155, 10.319], [1.712, 7.989, 5.74], [8.236, 0.519, 12.601], [0.042, 5.922, 14.342], [1.904, 6.81, 24.536], [9.737, 3.076, 22.217], [9.877, 3.314, 24.329], [8.125, 4.831, 13.761], [1.905, 10.31, 24.538], [4.225, 3.295, 22.274], [4.311, 6.947, 22.303], [5.801, 1.699, 22.703], [9.877, 7.032, 22.114], [3.352, 1.367, 22.445], [3.37, 10.309, 25.936], [6.035, 1.566, 24.834], [7.15, 3.317, 24.536], [4.622, 6.815, 24.352], [6.035, 8.564, 24.834], [5.509, 3.394, 20.75], [4.665, 1.563, 26.308], [2.565, 5.563, 19.172], [7.481, 5.066, 26.353], [9.925, 10.3, 22.184], [5.704, 5.066, 22.727], [0.255, 4.959, 22.592], [7.147, 10.315, 24.539], [8.542, 5.676, 16.552], [3.37, 3.308, 25.936], [8.627, 3.314, 25.917], [9.92, 8.564, 26.283], [7.479, 1.567, 26.352], [9.876, 6.813, 24.329], [3.369, 6.809, 25.934], [4.622, 10.314, 24.353], [0.533, 8.622, 22.718], [2.091, 1.313, 20.762], [2.222, 8.558, 26.352], [8.027, 3.626, 21.32], [2.222, 5.059, 26.352], [4.666, 8.56, 26.309], [0.791, 1.559, 24.817], [3.376, 8.636, 22.11], [4.574, 10.233, 22.211], [0.79, 5.059, 24.814], [6.278, 10.31, 21.009], [2.222, 1.558, 26.357], [6.667, 5.093, 20.933], [8.627, 6.813, 25.916], [1.544, 4.907, 20.822], [3.724, 10.644, 20.221], [9.921, 5.061, 26.285], [8.067, 6.494, 21.293], [9.918, 1.564, 26.284], [4.666, 5.062, 26.31], [5.872, 8.46, 22.704], [4.623, 3.316, 24.353], [0.24, 10.876, 20.401], [0.663, 6.626, 17.33], [6.925, 1.806, 20.978], [2.726, 3.198, 20.895], [1.905, 3.308, 24.538], [6.963, 8.342, 20.795], [0.79, 8.56, 24.814], [8.626, 10.313, 25.916], [-0.144, 1.681, 18.772], [7.149, 6.814, 24.537], [0.68, 1.407, 16.405], [6.701, 3.679, 16.388], [7.48, 8.564, 26.351], [6.035, 5.065, 24.835], [9.876, 10.314, 24.329], [8.575, 1.342, 22.219], [0.659, 1.575, 22.645], [1.757, 1.702, 18.83], [0.48, 6.6, 20.604], [0.348, 2.987, 14.339], [6.688, 10.441, 17.675], [7.884, 4.372, 17.372], [3.995, 10.58, 17.417], [3.098, 5.31, 22.129], [4.999, 10.483, 18.732], [8.275, 1.121, 19.511], [10.322, 10.61, 15.588], [6.183, 4.52, 11.384], [4.962, 3.726, 13.994], [5.336, 8.82, 19.142], [8.516, 0.425, 15.223], [2.09, 7.162, 13.306], [2.981, 2.322, 15.451], [8.648, 8.815, 21.879], [8.08, 8.903, 19.224], [8.21, 7.484, 14.019], [3.231, 2.975, 12.325], [9.125, 3.205, 17.759], [5.514, 6.775, 20.67], [1.612, 3.321, 15.427], [7.12, 4.96, 18.824], [1.146, 3.9, 16.935], [0.15, 3.248, 20.403], [8.408, 3.318, 11.886], [5.906, 6.747, 14.963], [3.338, 6.735, 16.698], [2.208, 6.859, 17.957], [6.377, 7.813, 13.784], [0.322, 9.076, 16.004]]}, "run_times": ["melt and quench of 2 cells with the learned potential PET-MAD, 64 runs (175 atoms): 2,248 to 10,662 s each on 4 vCPUs (AMD EPYC, Intel Xeon).", "r²SCAN relaxation, 127 runs (175 atoms): 218 to 2,602 s each on 16 vCPUs (AMD EPYC, Intel Xeon).", "HSE06 single point, 2 runs (175 atoms): 895 to 1,028 s each on 16 vCPUs (AMD EPYC)."]}